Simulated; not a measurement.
{"formula": "Li2AgSn2", "space_group": "I4_1/amd", "property": "orbital make-up of the electronic states", "method": {"name": "r²SCAN, with Löwdin's projections of the states", "program": "our DFT code", "known_error": "In our tests on 61 crystals, our DFT code and VASP agreed within 0.05 eV on a centre and 1 point on a share nine times in ten, but another choice of orbitals often changes a share by 10 to 60% of itself, and typically moves a centre by 0.1 eV, or by 0.3 for an early metal's d and 0.7 for a metal's p."}, "notes": ["Our DFT code projects the states on free atoms' orbitals, made orthogonal by Löwdin's method, and our own script averages over energy, so counts and shares are approximate.", "A shell's centre is the mean energy of the middle 80% of its filled states, over all its element's atoms, and its marks are the means around their 10% and 90% points. Its count includes its share of the bonds, so a formally empty shell has one too.", "Energies are from the Fermi level, and states are counted down to −12 eV, or −17 for Sn 5s and Sn 5p. A shell may have gaps between its marks, so its centre is a mean and needn't be a level. Weight in a distant band can pull a mark far out, and the centre too.", "Densities of states are of both spins, and are converged to about 5%, except beside narrow peaks and in dips. Those at the Fermi level are averaged over about 0.1 eV, so beside a steep edge they take in its tail.", "The rest of the states lies in shells that aren't named, such as most elements' outer s, or in no orbital, as between the atoms. Most metals' empty p shells aren't projected on, so their neighbours' counts and shares take in part of that weight.", "These states are calculated without spin–orbit coupling, which would split Sn 5p."], "values": {"filled_shells": {"Ag 4d": {"electrons_per_atom": 9.8, "centre_eV": -5.16, "lower_mark_eV": -5.7, "upper_mark_eV": -4.5}, "Sn 5s": {"electrons_per_atom": 1.5, "centre_eV": -7.22, "lower_mark_eV": -9.2, "upper_mark_eV": -2.7}, "Sn 5p": {"electrons_per_atom": 3.2, "centre_eV": -2.38, "lower_mark_eV": -5.9, "upper_mark_eV": -0.5}}, "states_at_the_fermi_level_per_eV_per_atom": 0.22, "mean_states_per_eV_per_atom_in_ranges_from_the_fermi_level": {"−1.5 to 0 eV": 0.37, "−0.3 to 0 eV": 0.28, "0 to 0.3 eV": 0.18, "0 to 1.5 eV": 0.15}, "shares_at_the_fermi_level_percent": {"Sn 5p": 76, "Sn 5s": 6, "Ag 4d": 5, "the rest": 13}, "states_at_the_fermi_level_per_eV_per_atom_of_its_element": {"Ag 4d": 0.05, "Sn 5s": 0.034, "Sn 5p": 0.42}}, "structure": {"origin_choice": 2, "cell": {"a": 4.57, "c": 20.14}, "sites": [["Li", "8e", 0, 0.25, 0.0502], ["Ag", "4a", 0, 0.75, 0.125], ["Sn", "8e", 0, 0.25, 0.2035]], "relaxed_in": "r²SCAN", "starting_structure": "a calculated one from the Materials Project"}, "ground_state": {"method": "r²SCAN", "program": "our DFT code", "energy_above_hull_meV_per_atom": 0, "magnetic_order": "none"}, "notes_on_the_results": {"notes": ["Within 1.5 eV of the Fermi level the density of states, per eV and atom and averaged over about 0.1 eV, is highest (0.46) at the lower end of that range. Within 1.5 eV of the Fermi level it is lowest (0.12) at +0.95 eV."]}, "run_times": {"this_property": ["Our DFT code, r²SCAN single point with density of states (10 atoms, 8×8×8 k-mesh, 15×15×15 k-mesh for the density of states): 26 s on 16 vCPUs (AMD EPYC)."]}}